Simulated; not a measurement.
{"formula": "C9H14EuN3O10S3", "space_group": "P-1", "property": "orbital make-up of the electronic states", "method": {"name": "r²SCAN+rVV10, with Löwdin's projections of the states", "program": "our DFT code", "known_error": "In our tests on 61 crystals, our DFT code and VASP agreed within 0.05 eV on a centre and 1 point on a share nine times in ten, but another choice of orbitals often changes a share by 10 to 60% of itself, and typically moves a centre by 0.1 eV, or by 0.3 for an early metal's d and 0.7 for a metal's p."}, "notes": ["Our DFT code projects the states on free atoms' orbitals, made orthogonal by Löwdin's method, and our own script averages over energy, so counts and shares are approximate.", "A shell's centre is the mean energy of the middle 80% of its filled states, over all its element's atoms, and its marks are the means around their 10% and 90% points. Its count includes its share of the bonds, so a formally empty shell has one too.", "What a shell has below the lowest energy that is counted, as in the 2s bands of N, O and F, is left out, so its count can be short.", "Energies are from the valence-band top, and states are counted down to −12 eV. A shell may have gaps between its marks, so its centre is a mean and needn't be a level. Weight in a distant band can pull a mark far out, and the centre too.", "The shares of the highest filled and the lowest empty state are means over any states that are degenerate with them. Those within 0.3 eV can differ, since a flatter band nearby can outweigh that state.", "The rest of the states lies in shells that aren't named, such as most elements' outer s, or in no orbital, as between the atoms. Most metals' empty p shells aren't projected on, so their neighbours' counts and shares take in part of that weight.", "The d shell of Eu is wide enough to take in part of the neighbours' states, so its weight in the filled states can be too high.", "These states are calculated without spin–orbit coupling, which would split Eu 4f.", "The remaining notes are on the crystal's structure and ground state.", "r²SCAN puts Eu's filled 4f levels too high, which narrows the gap of a compound of divalent Eu or closes it, and its volume can be 5% too small. It also binds trivalent Eu too weakly, by about 0.6 eV for each Eu atom beyond its usual error, in our test against measurement.", "Beside the open 4f shell of trivalent Ce, Eu or Yb, the gap in r²SCAN+rVV10 usually opens at the 4f levels, and was 4 to 8 times too narrow in our tests on five oxides.", "r²SCAN+rVV10 can choose the wrong magnetic order, or give one to a crystal that really has none."], "caution": "The crystal's structure or ground state is in some doubt; see the notes after the results.", "structure": {"cell": {"a": 8.22, "b": 8.927, "c": 11.537, "alpha": 99.3, "beta": 101.22, "gamma": 94.54}, "sites": [["N", "2i", 0.1099, 0.0525, 0.3215], ["N", "2i", 0.1163, 0.8862, 0.5865], ["N", "2i", 0.1277, 0.131, 0.7061], ["H", "2i", -0.0062, 0.41, 0.7205], ["H", "2i", 0.0003, 0.8101, 0.9849], ["H", "2i", 0.0735, 0.2425, 0.1502], ["H", "2i", 0.0884, 0.5232, 0.155], ["H", "2i", 0.2164, 0.7418, 0.4923], ["H", "2i", 0.2114, 0.0775, 0.0973], ["H", "2i", 0.2033, 0.8447, 0.8775], ["H", "2i", 0.3611, 0.2136, 0.4334], ["H", "2i", 0.373, -0.0103, 0.1058], ["H", "2i", 0.3519, 0.3206, 0.6755], ["H", "2i", 0.3441, 0.6484, 0.5493], ["H", "2i", 0.3511, 0.963, 0.8694], ["H", "2i", 0.4057, 0.4072, 0.5014], ["H", "2i", 0.439, 0.7053, 0.3316], ["Eu", "2i", 0.4861, 0.3286, 0.0912], ["C", "2i", -0.0106, 0.393, 0.8114], ["C", "2i", 0.0243, 0.9146, 0.2799], ["C", "2i", 0.0322, 0.1482, 0.3871], ["C", "2i", 0.1642, 0.4272, 0.8902], ["C", "2i", 0.1929, 0.0245, 0.6398], ["C", "2i", 0.3281, 0.3283, 0.4254], ["C", "2i", 0.3704, 0.3625, 0.3104], ["C", "2i", 0.4522, 0.2508, 0.6997], ["C", "2i", 0.4925, 0.2671, 0.8344], ["O", "2i", 0.0003, 0.8397, 0.9074], ["O", "2i", 0.2152, 0.344, 0.9641], ["O", "2i", 0.2435, 0.5463, 0.874], ["O", "2i", 0.2622, 0.3642, 0.2179], ["O", "2i", 0.287, 0.6635, 0.4702], ["O", "2i", 0.329, 0.0852, 0.0934], ["O", "2i", 0.316, 0.8544, 0.8602], ["O", "2i", 0.466, 0.5983, 0.106], ["O", "2i", 0.4842, 0.1558, 0.8881], ["O", "2i", 0.4747, 0.6184, 0.6902], ["S", "2i", 0.1171, 0.3369, 0.4431], ["S", "2i", 0.1266, 0.7881, 0.1951], ["S", "2i", 0.3953, 0.059, 0.6187]], "relaxed_in": "r²SCAN+rVV10", "starting_structure": "a measured one from the Crystallography Open Database"}, "values": {"filled_shells": {"N 2p": {"electrons_per_atom": 3.6, "centre_eV": -3.56, "lower_mark_eV": -9.3, "upper_mark_eV": -0.5}, "H 1s": {"electrons_per_atom": 0.5, "centre_eV": -5.96, "lower_mark_eV": -8.2, "upper_mark_eV": -3.0}, "Eu 5d": {"electrons_per_atom": 1.1, "centre_eV": -4.17, "lower_mark_eV": -7.5, "upper_mark_eV": -1.4}, "Eu 4f": {"electrons_per_atom": 6.2, "centre_eV": -1.13, "lower_mark_eV": -1.9, "upper_mark_eV": -0.6}, "C 2p": {"electrons_per_atom": 2.2, "centre_eV": -5.41, "lower_mark_eV": -8.7, "upper_mark_eV": -2.5}, "O 2p": {"electrons_per_atom": 4.8, "centre_eV": -3.54, "lower_mark_eV": -7.4, "upper_mark_eV": -1.0}, "S 3p": {"electrons_per_atom": 3.8, "centre_eV": -2.4, "lower_mark_eV": -6.2, "upper_mark_eV": -0.2}}, "shares_within_0.3_eV_of_the_valence_band_top_percent": {"S 3p": 62, "N 2p": 18, "O 2p": 10, "C 2p": 4, "Eu 4f": 2, "H 1s": 1, "the rest": 2}, "shares_within_0.3_eV_of_the_conduction_band_bottom_percent": {"Eu 4f": 83, "O 2p": 12, "S 3p": 2, "C 2p": 1, "the rest": 1}, "shares_of_the_highest_filled_state_percent": {"S 3p": 61, "N 2p": 19, "O 2p": 10, "Eu 4f": 3, "C 2p": 3, "H 1s": 1, "the rest": 2}, "shares_of_the_lowest_empty_state_percent": {"Eu 4f": 87, "O 2p": 9, "S 3p": 1, "C 2p": 1, "the rest": 1}, "other_spins_edge_below_the_valence_band_top_eV": 0.01, "other_spins_edge_above_the_conduction_band_bottom_eV": 3.35, "top_and_bottom_have_opposite_spins": false}, "ground_state": {"method": "r²SCAN+rVV10", "program": "our DFT code", "energy_above_hull_meV_per_atom": 143, "magnetic_order": "ferromagnetic", "kind_of_order_is_decided_in_this_method": false}, "notes_on_the_results": {"notes": ["The remaining notes are on the crystal's structure and ground state.", "Its Eu has a moment of about 6 μB, which marks it as trivalent, or nearly so. The real trivalent ion has no moment in its ground state, since its orbital moment, which is left out here, cancels its spin. r²SCAN+rVV10 also puts its one empty majority-spin 4f level at or just above the Fermi level, which closes any real gap or makes it far too narrow.", "The magnetic order is undecided, since the lowest states are too close to rank with confidence."]}, "run_times": {"this_property": ["Our DFT code, r²SCAN+rVV10 single point with density of states (80 atoms, 48 k-points, 245-point k-mesh for the density of states, spin-polarised): 19 min on 16 vCPUs (Intel Xeon)."]}}